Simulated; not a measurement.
{"material": "amorphous SiO₂/largely crystalline HfO₂ with an oxide layer of 75% B and 25% Sn", "family": "dipole layers between amorphous silica and largely crystalline hafnia", "design": {"dopant": "Sn", "codopant": "B", "share": 75}, "added_cations_1e14_per_cm2": {"B": 5.44, "Sn": 1.81}, "method": "Learned potentials made this structure. NEP89 quenched the two films, and PET-MAD relaxed them, and then, with every mass set to 25 u, melted the middle of the stack at 5000 K, held it at 3200 K for 4.5 ps, cooled it to 1400 K in 9 ps and then to 100 K, and relaxed it. r²SCAN at 500 eV (PAW, Γ point, dipole correction) then relaxed it for up to 12 steps, towards 0.12 eV/Å. Atoms tagged 0 stayed where the potentials put them, and those tagged 2 moved as one body. The undoped stacks' and crystalline oxides' values were calculated beforehand in the DFT code, with the same PAW files. A threshold shift is the vacuum step of a blank, which is the same stack with a layer of HfO₂, less this stack's.", "check_against_measurements": "This method missed its check: for six elements, differences between mean shifts were 0.32 V off, where 0.25 was allowed and predicting no change gives 0.44. That supports a large change's direction, and not its size. The other quantities are unchecked. No measured shift was compared for B. No measured shift was compared for Sn.", "limits": "There is no silicon channel, gate metal or fixed charge, and the layer was put at the interface by hand. The potentials have no explicit long-range electrostatics. PET-MAD's energies favour large dipoles more than r²SCAN's do, so it probably exaggerates differences between layers. The slab's free faces can set its gap. The melt's height is fixed by an assumed volume for each oxide, which the added thickness mostly repeats.", "note": "This is one small glass. Its step scatters from glass to glass by 0.6 to 1.2 V, depending on the layer, so only the mean of many is a prediction. A state's shares are as the DFT code divides it among the atoms, and another division would give other shares.", "zero_of_the_shifts": "The blank only adds HfO₂ to HfO₂, which should shift nothing, yet its vacuum step lies 0.26 ± 0.05 V from that of the stack with no layer, for an unknown cause. So the zero of these shifts is unsure by about that much, and those from the blank were mostly more negative than the measured ones. This layer's mean shift is negative from the blank and positive from the stack with no layer, so the calculation doesn't show which way it moves a threshold.", "threshold_shift_of_all_cells_V": {"mean": -0.013, "standard_error": 0.08, "cells": 111, "mean_from_the_stack_with_no_layer": 0.24}, "r2SCAN": {"vacuum_step_hafnia_less_silica_eV": -1.45, "slab_gap_eV": 3.823, "highest_filled_state_shares": {"Si": 0.0, "O": 0.95, "Hf": 0.05, "Sn": 0.0, "B": 0.0}, "lowest_empty_state_shares": {"Si": 0.01, "O": 0.55, "Hf": 0.19, "Sn": 0.23, "B": 0.02}, "threshold_shift_V": -0.571, "largest_force_left_eV_per_angstrom": 0.065, "dopants": {"B": {"effective_coordination_number": 3.14, "oxygen_bond_angstrom": 1.385, "share_of_its_oxygens_on_Si": 0.12, "share_of_its_oxygens_on_Hf": 0.56}, "Sn": {"effective_coordination_number": 4.77, "oxygen_bond_angstrom": 2.013, "share_of_its_oxygens_on_Si": 0.1, "share_of_its_oxygens_on_Hf": 0.7}}, "Si_O_Si_bridges": 45, "oxygens_on_one_Si": 6, "O_O_bonds": 0}, "structure_from_the_learned_potentials": {"cell_angstrom": [10.5, 10.5, 29.0], "elements": "Si O O Si O O Si O O O O O O O O O O O Si Si O Si O O O O Si Si O O Si O O Si Si O Si O Si Si O O O O Si Si O O O O O O O Si Si O O O Si Si Si O O Si O O O Si O O O Si O Hf Hf O Hf O O O Hf O O Hf O O O O O O Hf Hf Hf O O O O Hf O Hf Hf O O Hf Hf O O Hf O Hf Hf O Hf O Hf O Hf O O O O O Hf O O Hf O O O Hf O O O O O O O O O O O Hf O Hf Sn O B O B O B O O O Sn O O O B O O B O O B", "tags": "110110010111001001101111011001000100010100000111100100100011011010001010111222122112212221121211222211121221122221121111221122121121211221221112111111111111111111111", "positions_angstrom": [[4.21, 9.856, 11.62], [3.284, 6.61, 9.937], [6.627, 9.704, 5.526], [9.516, 1.952, 11.915], [6.284, 1.843, 14.674], [6.718, 4.893, 7.72], [4.509, 2.993, 8.433], [5.893, 2.907, 9.275], [7.6, 8.615, 7.818], [0.194, 0.845, 12.208], [5.387, 6.031, 11.778], [7.086, 10.026, 10.024], [5.556, 5.339, 5.383], [1.045, 4.351, 6.044], [4.123, 9.769, 9.994], [8.348, 3.036, 8.383], [1.243, 9.675, 5.657], [7.335, 4.848, 10.291], [1.988, 6.229, 10.876], [0.204, 8.68, 6.433], [4.308, 8.402, 12.319], [7.115, 10.408, 11.607], [2.84, 0.117, 12.089], [0.91, 7.366, 10.428], [4.457, 6.346, 7.502], [8.076, 1.206, 11.795], [4.266, 6.814, 12.694], [7.862, 9.688, 6.603], [9.864, 2.401, 6.346], [1.355, 4.74, 10.567], [4.021, 10.445, 8.543], [7.293, 3.114, 5.935], [2.915, 6.08, 5.41], [0.918, 3.244, 10.023], [3.371, 5.82, 8.565], [4.822, 3.277, 6.854], [7.117, 3.914, 8.964], [9.19, 8.538, 9.993], [1.555, 5.878, 6.299], [10.415, 2.952, 14.497], [3.652, 4.265, 8.983], [3.831, 10.454, 5.422], [1.917, 5.953, 7.88], [3.85, 1.557, 8.632], [6.113, 4.17, 6.381], [1.509, 0.612, 11.284], [6.806, 4.104, 15.188], [2.724, 6.299, 12.343], [5.556, 0.196, 12.031], [1.891, 1.73, 6.275], [5.171, 9.845, 7.561], [1.881, 2.05, 10.599], [8.015, 0.734, 7.092], [0.844, 2.901, 6.78], [6.831, 6.217, 11.045], [9.223, 9.119, 5.925], [2.683, 10.059, 7.707], [0.941, 3.118, 8.393], [0.275, 8.666, 9.658], [7.664, 8.636, 9.422], [2.395, 0.167, 6.22], [4.651, 6.558, 14.275], [7.619, 9.098, 12.423], [8.362, 2.306, 6.912], [1.043, 9.972, 10.235], [4.749, 7.971, 5.504], [0.517, 7.113, 6.042], [4.431, 6.442, 5.888], [6.767, 7.39, 9.93], [0.293, 8.938, 8.04], [9.942, 2.823, 10.597], [5.069, 9.499, 5.962], [7.253, 7.564, 19.372], [6.092, 2.255, 19.492], [9.297, 0.444, 16.509], [3.59, 9.152, 21.798], [4.708, 7.403, 22.087], [6.073, 0.4, 23.559], [2.371, 5.261, 18.889], [3.589, 5.657, 21.798], [4.705, 0.402, 22.084], [8.311, 2.132, 17.314], [10.134, 7.41, 20.011], [7.371, 9.146, 23.187], [3.59, 2.154, 21.796], [1.224, 7.404, 18.055], [8.841, 5.649, 21.798], [6.117, 2.146, 21.6], [8.515, 0.396, 23.609], [4.757, 3.682, 14.227], [5.294, 5.447, 15.804], [2.122, 9.15, 23.191], [0.359, 5.641, 19.265], [3.266, 3.904, 23.61], [0.127, 1.646, 17.864], [4.834, 3.957, 19.785], [8.515, 3.895, 23.608], [4.705, 3.905, 22.084], [8.52, 7.398, 23.615], [7.368, 2.146, 23.185], [3.673, 0.085, 18.22], [10.355, 9.536, 17.575], [2.39, 1.722, 18.873], [2.12, 2.152, 23.186], [3.241, 7.274, 18.51], [0.824, 3.903, 23.56], [8.842, 9.146, 21.798], [0.551, 9.114, 19.484], [7.634, 9.873, 17.405], [9.959, 7.398, 22.09], [9.955, 3.898, 22.085], [0.871, 9.141, 21.607], [7.37, 5.647, 23.187], [10.072, 0.313, 20.0], [6.693, 9.476, 19.552], [3.272, 7.405, 23.617], [9.266, 2.12, 19.297], [9.638, 5.242, 17.847], [4.81, 1.974, 17.95], [4.977, 0.305, 19.954], [6.118, 9.144, 21.603], [6.078, 7.398, 23.561], [3.321, 3.498, 18.358], [3.316, 8.626, 16.929], [6.074, 3.901, 23.559], [2.12, 5.653, 23.19], [6.003, 10.256, 15.656], [0.867, 2.146, 21.602], [7.531, 3.605, 19.197], [8.379, 4.127, 16.838], [6.118, 5.648, 21.602], [5.456, 9.498, 17.873], [0.868, 5.646, 21.605], [10.184, 3.809, 19.969], [9.479, 7.926, 13.347], [3.266, 0.404, 23.609], [8.84, 2.145, 21.795], [4.065, 1.082, 15.275], [0.828, 7.397, 23.566], [0.824, 0.402, 23.56], [4.679, 7.271, 19.949], [6.194, 5.955, 19.193], [4.742, 6.325, 17.626], [9.956, 0.397, 22.085], [1.415, 8.882, 16.468], [7.89, 6.709, 12.177], [6.392, 9.865, 16.894], [7.567, 0.821, 19.643], [5.412, 0.9, 15.171], [1.499, 3.222, 14.074], [9.927, 8.704, 14.379], [1.977, 2.77, 16.861], [9.745, 4.07, 15.436], [2.574, 9.25, 19.311], [3.085, 2.833, 15.126], [9.158, 9.547, 15.076], [9.508, 2.982, 13.144], [6.886, 5.48, 17.243], [8.32, 7.935, 12.632], [0.776, 8.47, 14.695], [3.895, 4.205, 16.503], [5.977, 3.168, 14.613], [2.029, 0.376, 16.98], [10.274, 1.492, 15.168], [1.522, 1.61, 17.624]]}, "structure_after_r2SCAN": {"cell_angstrom": [10.5, 10.5, 29.0], "elements": "Si O O Si O O Si O O O O O O O O O O O Si Si O Si O O O O Si Si O O Si O O Si Si O Si O Si Si O O O O Si Si O O O O O O O Si Si O O O Si Si Si O O Si O O O Si O O O Si O Hf Hf O Hf O O O Hf O O Hf O O O O O O Hf Hf Hf O O O O Hf O Hf Hf O O Hf Hf O O Hf O Hf Hf O Hf O Hf O Hf O O O O O Hf O O Hf O O O Hf O O O O O O O O O O O Hf O Hf Sn O B O B O B O O O Sn O O O B O O B O O B", "tags": "110110010111001001101111011001000100010100000111100100100011011010001010111222122112212221121211222211121221122221121111221122121121211221221112111111111111111111111", "positions_angstrom": [[4.128, 9.915, 11.602], [3.254, 6.623, 9.927], [6.627, 9.704, 5.526], [9.421, 2.011, 11.87], [5.885, 2.06, 14.59], [6.718, 4.893, 7.72], [4.509, 2.993, 8.433], [5.896, 2.904, 9.267], [7.6, 8.615, 7.818], [0.137, 0.972, 12.253], [5.328, 6.074, 11.786], [6.994, 10.038, 9.973], [5.556, 5.339, 5.383], [1.045, 4.351, 6.044], [4.058, 9.772, 9.987], [8.348, 3.036, 8.383], [1.243, 9.675, 5.657], [7.285, 4.857, 10.297], [1.937, 6.265, 10.843], [0.204, 8.68, 6.433], [4.24, 8.462, 12.269], [7.01, 10.444, 11.548], [2.756, 0.152, 12.083], [0.877, 7.42, 10.407], [4.457, 6.346, 7.502], [8.021, 1.199, 11.71], [4.181, 6.886, 12.644], [7.862, 9.688, 6.603], [9.864, 2.401, 6.346], [1.3, 4.779, 10.535], [4.021, 10.445, 8.543], [7.293, 3.114, 5.935], [2.915, 6.08, 5.41], [0.886, 3.274, 10.011], [3.371, 5.82, 8.565], [4.822, 3.277, 6.854], [7.117, 3.914, 8.964], [9.133, 8.572, 9.996], [1.555, 5.878, 6.299], [10.054, 3.197, 14.424], [3.652, 4.265, 8.983], [3.831, 10.454, 5.422], [1.917, 5.953, 7.88], [3.85, 1.557, 8.632], [6.113, 4.17, 6.381], [1.426, 0.676, 11.302], [6.413, 4.3, 15.168], [2.651, 6.346, 12.314], [5.467, 0.277, 11.982], [1.891, 1.73, 6.275], [5.171, 9.845, 7.561], [1.849, 2.099, 10.621], [8.015, 0.734, 7.092], [0.844, 2.901, 6.78], [6.77, 6.232, 11.036], [9.223, 9.119, 5.925], [2.683, 10.059, 7.707], [0.941, 3.118, 8.393], [0.218, 8.714, 9.658], [7.61, 8.644, 9.417], [2.395, 0.167, 6.22], [4.499, 6.738, 14.241], [7.442, 9.116, 12.364], [8.362, 2.306, 6.912], [0.915, 10.05, 10.255], [4.749, 7.971, 5.504], [0.517, 7.113, 6.042], [4.431, 6.442, 5.888], [6.716, 7.392, 9.906], [0.293, 8.938, 8.04], [9.904, 2.844, 10.552], [5.069, 9.499, 5.962], [6.785, 7.821, 19.33], [5.633, 2.512, 19.464], [8.916, 0.681, 16.445], [3.11, 9.411, 21.764], [4.227, 7.663, 22.052], [5.592, 0.66, 23.525], [1.912, 5.5, 18.854], [3.108, 5.917, 21.764], [4.225, 0.662, 22.05], [7.926, 2.414, 17.26], [9.675, 7.664, 19.969], [6.891, 9.406, 23.153], [3.11, 2.414, 21.762], [0.792, 7.653, 18.028], [8.36, 5.909, 21.764], [5.636, 2.406, 21.566], [8.035, 0.656, 23.575], [4.351, 3.91, 14.211], [4.922, 5.647, 15.814], [1.642, 9.41, 23.157], [-0.098, 5.897, 19.216], [2.786, 4.164, 23.576], [-0.297, 1.867, 17.838], [4.366, 4.204, 19.763], [8.035, 4.154, 23.574], [4.225, 4.165, 22.05], [8.04, 7.658, 23.581], [6.887, 2.405, 23.151], [3.248, 0.33, 18.198], [9.955, 9.789, 17.54], [1.949, 1.962, 18.843], [1.64, 2.412, 23.152], [2.811, 7.489, 18.489], [0.344, 4.162, 23.526], [8.362, 9.406, 21.764], [0.104, 9.37, 19.458], [7.254, 10.124, 17.297], [9.479, 7.658, 22.056], [9.475, 4.157, 22.051], [0.391, 9.401, 21.573], [6.89, 5.907, 23.153], [9.599, 0.556, 19.966], [6.234, 9.735, 19.535], [2.791, 7.664, 23.583], [8.823, 2.372, 19.253], [9.244, 5.482, 17.759], [4.358, 2.225, 17.918], [4.511, 0.552, 19.927], [5.638, 9.404, 21.569], [5.598, 7.658, 23.526], [2.866, 3.74, 18.328], [2.935, 8.862, 16.943], [5.594, 4.161, 23.524], [1.639, 5.913, 23.156], [5.599, 10.474, 15.572], [0.386, 2.406, 21.568], [7.066, 3.844, 19.185], [7.993, 4.373, 16.732], [5.638, 5.908, 21.568], [5.068, 9.823, 17.824], [0.388, 5.906, 21.57], [9.707, 4.076, 19.933], [9.326, 8.054, 13.339], [2.786, 0.664, 23.575], [8.359, 2.405, 21.76], [3.666, 1.311, 15.222], [0.348, 7.657, 23.532], [0.344, 0.662, 23.526], [4.229, 7.531, 19.919], [5.758, 6.192, 19.162], [4.312, 6.537, 17.614], [9.476, 0.656, 22.051], [1.038, 9.141, 16.485], [7.835, 6.745, 12.153], [6.002, 10.129, 16.823], [7.102, 1.068, 19.592], [5.008, 1.122, 15.093], [1.142, 3.48, 14.044], [9.722, 8.889, 14.345], [1.544, 3.004, 16.821], [9.323, 4.334, 15.294], [2.118, 9.502, 19.286], [2.692, 3.06, 15.122], [8.941, 9.76, 15.004], [9.236, 3.109, 13.023], [6.486, 5.706, 17.23], [8.193, 7.991, 12.601], [0.56, 8.665, 14.699], [3.47, 4.436, 16.483], [5.572, 3.387, 14.567], [1.621, 0.618, 16.93], [9.908, 1.763, 15.146], [1.095, 1.841, 17.59]]}, "run_times": ["melt and quench of 2 cells with the learned potential PET-MAD, 64 runs (165 atoms): 3,891 to 7,274 s each on 4 vCPUs (AMD EPYC).", "r²SCAN relaxation, 127 runs (165 atoms): 132 to 909 s each on 16 vCPUs (AMD EPYC, Intel Xeon).", "HSE06 single point, 4 runs (165 atoms): 714 to 772 s each on 16 vCPUs (Intel Xeon)."]}